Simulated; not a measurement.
{"formula": "CrTi2S6", "space_group": "C2/m", "property": "one free layer's structure and bands, and the energy to peel it off the crystal", "method": {"name": "r²SCAN+rVV10", "program": "dft", "known_error": "Layers with moments or a Hubbard U are all but untested against measurement, and in our tests of r²SCAN+rVV10 on others its exfoliation energies lay within the wide scatter of measurements for three crystals and 35% under the one measurement for a fourth, and of gapless layers only graphene has been compared, whose work function it put 0.3 eV too low."}, "notes": ["The layer's values leave out spin–orbit coupling.", "The free layer keeps the order of spins that it has within the crystal, and no other was tried.", "r²SCAN can give a metal moments that the real one lacks, so the layer's may be false, and so may the bands that it has with them.", "The shortest contact between the crystal's layers is S–S.", "The layer was relaxed with about 14 Å of vacuum between its images, keeping its symmetry, and wasn't tested for distortions or unstable vibrations. Its cell is converged to about 0.3% by its stress, with any steps made between relaxations in fixed cells.", "The space group and the ground state are the bulk crystal's, as are the sizes of the errors in the later notes, though their warnings about the method hold for the layer too.", "The remaining notes are on the crystal's structure and ground state.", "Without a U, r²SCAN+rVV10 can turn an insulating sulfide or selenide with moments into a metal, as r²SCAN did GaV₄S₈ in our tests, though most such metals had no gap in HSE06 either.", "r²SCAN+rVV10 can give a metal moments that are too large, or that the real one lacks, and can choose the wrong order."], "caution": "Some of these results are doubtful; see the notes after them.", "values": {"exfoliation_energy_meV_per_Å2": 19.1, "exfoliation_energy_meV_per_atom": 62, "exfoliation_energy_from_a_better_stacking_meV_per_Å2": 21.8, "layer_band_gap_eV": 0.0, "layer_states_at_fermi_level_per_eV_per_atom": 0.18, "layer_work_function_eV": 6.56, "layer_magnetic_order": "ferromagnetic", "layer_net_moment_μB_per_formula_unit": 2.44, "layer_thickness_between_outermost_nuclei_Å": 2.86, "layer_strain_when_freed_percent": -0.4, "layer_spacing_in_the_crystal_Å": 5.91, "shortest_contact_between_layers_Å": 3.59}, "structure": {"free_layer": {"layer_group_in_its_standard_setting": "c2/m11", "cell": {"a": 3.368, "b": 8.765, "gamma": 101.08}, "columns": ["element", "x", "y", "height_Å", "moment_within_its_sphere_μB"], "atoms": [["Cr", 0.0, 0.0, 0.0, 2.44], ["Ti", 0.6626, 0.3253, -0.025, 0.05], ["Ti", 0.3373, 0.6747, 0.025, 0.05], ["S", 0.8902, 0.7803, -1.431, -0.05], ["S", 0.2219, 0.4439, -1.428, -0.04], ["S", 0.5523, 0.1045, -1.422, -0.08], ["S", 0.4477, 0.8955, 1.422, -0.08], ["S", 0.7781, 0.5562, 1.428, -0.04], ["S", 0.1098, 0.2197, 1.431, -0.05]], "relaxed_in": "r²SCAN+rVV10"}, "bulk_crystal": {"cell": {"a": 15.277, "b": 3.379, "c": 7.028, "beta": 108}, "sites": [["Cr", "2a", 0, 0, 0], ["Ti", "4i", 0.338, 0, 0.6728], ["S", "4i", 0.1628, 0, 0.0844], ["S", "4i", 0.169, 0, 0.5775], ["S", "4i", 0.5, 0, 0.7615]], "relaxed_in": "r²SCAN+rVV10", "starting_structure": "a calculated one from the Alexandria database"}}, "ground_state": {"method": "r²SCAN+rVV10", "program": "dft", "energy_above_hull_meV_per_atom": 63, "magnetic_order": "ferromagnetic", "kind_of_order_is_decided_in_this_method": false}, "notes_on_the_results": {"notes": ["By an estimate from runs of rigid layers, the crystal would gain 2.7 meV/Å² by sliding its layers to another stacking.", "The remaining notes are on the crystal's structure and ground state.", "The magnetic order is undecided, since the lowest states are too close to rank with confidence."]}, "run_times": {"this_property": ["r²SCAN+rVV10 single point, 10 runs (9 atoms, spin-polarised): from 16 s (112 k-points, cell with vacuum) to 60 s (1,232 k-points) on 16 vCPUs (AMD EPYC), summing to 7.7 min.", "r²SCAN+rVV10 relaxation in a fixed cell, 4 runs (9 atoms, 112 k-points, spin-polarised, cell with vacuum, 4 steps): 23 to 27 s each on 16 vCPUs (AMD EPYC), summing to 98 s.", "r²SCAN+rVV10 single point with band energies (9 atoms, 119 k-points, bands at 157 k-points, spin-polarised, cell with vacuum): 39 s on 16 vCPUs (AMD EPYC).", "Together these used 2.7 vCPU-hours."]}}